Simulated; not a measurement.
{"formula": "Ti3V2B6", "space_group": "Cmmm", "property": "Bader charges", "method": {"name": "r²SCAN, with Bader's analysis of the density", "program": "our DFT code", "known_error": "In our tests on over 100 crystals, our DFT code's and VASP's mean charges of an element differed by 0.01 e in the median, and by about 0.3 e at most, in perchlorates, where our DFT code's match a calculation with all the electrons."}, "notes": ["Sites are numbered by element in the order of the structure's list, and are given only where an element's atoms differ by 0.05 e or more.", "A Bader charge is not an oxidation state: in a salt it's usually smaller, and in an alloy it also counts how the atoms share the space.", "Our own script averages the atoms' charges, and gives any maximum of the density on a bond between two like atoms of a non-metal or metalloid to those atoms.", "Electrons between the atoms, as in an electride, count as an atom's unless the density has a maximum there."], "structure": {"cell": {"a": 3.008, "b": 21.74, "c": 3.162}, "sites": [["Ti", "2a", 0, 0, 0], ["Ti", "4i", 0, 0.3821, 0], ["V", "4j", 0, 0.1966, 0.5], ["B", "4i", 0, 0.2728, 0], ["B", "4j", 0, 0.0833, 0.5], ["B", "4j", 0, 0.4595, 0.5]], "relaxed_in": "r²SCAN", "starting_structure": "a calculated one from the Open Quantum Materials Database"}, "values": {"mean_charges_e": {"Ti": 1.46, "V": 0.96, "B": -1.05}, "charges_of_unlike_sites_e": {"Ti1": 1.54, "Ti2": 1.41, "B1": -1.15, "B2": -1.15, "B3": -0.84}, "mean_basin_volumes_Å3": {"Ti": 8.6, "V": 10.0, "B": 9.6}}, "ground_state": {"method": "r²SCAN", "program": "our DFT code", "energy_above_hull_meV_per_atom": 11, "magnetic_order": "none"}, "run_times": {"this_property": ["Our DFT code, r²SCAN single point with Bader charges (11 atoms, 960 k-points): 31 s on 4 vCPUs (AMD EPYC)."]}}